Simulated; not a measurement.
{"title": "Electromigration: the electrons' wind on Si as it jumps into a vacancy of LuSi", "method": "Plane-wave PAW DFT, at 570 eV with a Fermi–Dirac smearing of 0.1 eV and no spin–orbit coupling, in a cell of 128 sites at the cold lattice. r²SCAN relaxed this named jump's ends, from shaken starts, and its path, by a nudged elastic band of five images that also tried three routes to the side, and searched its start and top for lower electronic states. Other routes through the crystal weren't searched here. On a spline through that band, and with no further relaxation, 17 images gave self-consistent Hamiltonians on 4×4×4 k-points, which the program projected on s, p and d orbitals on 2×2×2. The highest energy is that of a parabola through the top three. The wind is from our own script, and not from that program. It sets each Hamiltonian into the infinite crystal, solves for the scattered waves at the Fermi level (broadened by 0.06 eV) to all orders, fills them as a current would with one relaxation time for all, and sums their work on the atom and its yielding neighbours. Between images it interpolates the Hamiltonians by a cubic, and takes more points of that wherever the force peaks. PBEsol, RPBE and LAK take the same path, scaled to each one's own volume of the crystal, and start from the same spin state. This is a jump in the bulk, whereas atoms in a thin line mostly move along its boundaries and faces. LAK's energies aren't given.", "our tests": "From cells of 64 sites to ones of 108 or 125, r²SCAN's K changed by 1 to 11% for the own atoms of Al, Cu and Mo, by 9 µΩ·cm (over half of a value near zero) for Rh's, and by 40% for Ni in NiAl. From about 100 sites to twice as many, it changed by 7% for that jump and by 4% for one of Al in CuAl2. Twice as many images changed it by 2% or less for Mn in Cu and Nb in Al3Nb, by 3 and 12 µΩ·cm (17% and nearly all, of values near zero) for Ir in IrAl and Rh in RhSi, and by 6 to 48% for Co in Cu, Rh, Ir, W and Co2Si, whose electronic state seems to switch on the way. A band of 11 images changed it by at most 5% in five crooked jumps, and twice the broadening raised Mo's by 11%. On unrelaxed jumps in PBEsol, a rough second route through the program's own linear response gave the force at the top within about 15% in Cu and Al and 35% in Mo. The single relaxation time is untested, and matters most where electrons and holes nearly cancel.", "lab check": "This method missed its lab check. Against 14 firmly measured effective charges times resistivities, nearly all in noble or simple metals, the main method had the wrong sign in 1 (sodium, whose cold cell distorted), and erred by a factor of 1.7 on average, with a wrong sign counted as tenfold. Against 14 less certain ones it had the wrong sign in 4, and the factor was 3.3. In transition metals its sign was wrong in 3 of 4. Most measurements include the direct force, and laboratories differ severalfold. We found none for Ru, Mo, Rh, Ir, W or a compound.", "host": {"formula": "LuSi", "structure": "CrB type", "space group": "Cmcm (63)", "a, b and c in r²SCAN, Å": [4.134, 10.233, 3.75]}, "jump": {"sites": "from the Si site to another", "length, Å": 4.13, "in units of a, b and c": [-1.0, 0.0, 0.0], "its path, in r²SCAN": "With its copies this jump leads only along chains. The path bends 1.5 Å off the straight line."}, "result": {"about": "K is the current's work over the whole jump, divided by the jump's length, the charge e and the current density. It's negative where the atom is pushed along the electrons' flow, towards the anode, and K over the metal's resistivity is the wind's part of this jump's effective charge Z*. The field's direct force isn't in it. An element's measured Z* combines all the jumps that carry it through the crystal, and a solute's also has the flow of vacancies around it.", "the wind's coefficient K, in µΩ·cm, for a current along the jump": {"r²SCAN": -229, "PBEsol": -220, "RPBE": -224, "LAK": -226}, "K with the Fermi level 0.05 eV lower and higher, in r²SCAN": [-256, -205], "direction": "As calculated, with the current along the jump, the wind pushes it along the electrons' flow in each method, and their range is 4% of their mean. K's real sign may be the opposite, since this method often had the wrong sign against the few, uncertain measurements in transition metals.", "the size of its mean force at 10 MA/cm², in r²SCAN, eV/µm": 0.23, "the highest energy over the start, with no current, eV": {"r²SCAN": 4.27, "PBEsol": 4.29, "RPBE": 3.88}, "rates": {"about": "The common logarithm of (kT/h) exp(−E/kT), per second, for this jump once the vacancy is there, with the highest energy as E. The prefactor is assumed, so it may be a power of ten or two off. In our tests, larger cells changed such barriers by up to 7%, or by up to about 2.5 powers of ten at 105 °C.", "105 °C": {"r²SCAN": -44.0, "PBEsol": -44.3, "RPBE": -38.8}, "400 °C": {"r²SCAN": -18.8, "PBEsol": -19.0, "RPBE": -15.9}}}, "along the path, in r²SCAN": {"the atom's progress along the jump at each image, Å": [0.06, 0.22, 0.42, 0.66, 0.94, 1.21, 1.48, 1.75, 2.04, 2.33, 2.63, 2.92, 3.2, 3.45, 3.68, 3.88, 4.08], "energy at each image, eV": [0.0, 0.19, 0.76, 1.65, 2.69, 3.6, 4.15, 4.25, 4.24, 4.26, 4.16, 3.66, 2.79, 1.76, 0.85, 0.23, 0.0], "K in each stretch between images, µΩ·cm": [102, 9, -38, -65, -189, -374, -477, -587, -634, -535, -329, -152, -62, -29, 12, 64], "its nearest atoms in r²SCAN, Å": {"at the start": ["2 Si at 2.47", "2 Lu at 2.86", "1 Lu at 2.87", "2 Lu at 2.89"], "at the top": ["2 Lu at 2.49", "1 Lu at 2.53", "2 Si at 2.78", "1 Lu at 2.80"]}, "the whole defect's resistivity, µΩ·cm per at.%": {"by our script, with Ziman's formula, along the jump": {"at the start": 137.0, "at the middle image": 219.0}, "at the start, as a mean over directions": {"by that formula": 73.6, "by the program's own solver, in r²SCAN": 60.5}}}, "series": ["The electrons' wind on the host atoms in conductors for wiring"], "structures, in r²SCAN": {"crystal": {"primitive vectors, Å": [[0.0, 0.0, -3.7496], [-4.1341, 0.0, 0.0], [-2.0671, 5.1165, 0.0]], "atoms, Å": ["Lu -4.1341 1.4368 -2.8122", "Lu -2.0671 3.6797 -0.9374", "Si -4.1341 4.3125 -2.8122", "Si -2.0671 0.804 -0.9374"], "supercell, in primitive vectors": [[4, 0, 0], [-2, -1, -2], [-2, 3, -2]]}, "the jump's two sites, Å": [[-4.1341, 4.3125, -2.8122], [-8.2683, 4.3125, -2.8122]], "the atom and its nearest at the start, from its first site": ["Si -0.057 0.003 0", "Si -0.013 1.607 -1.874", "Si -0.013 1.607 1.874", "Lu -2.113 -0.635 1.89", "Lu -2.113 -0.635 -1.89", "Lu -0.014 -2.868 0", "Lu 2.056 -0.629 1.866", "Lu 2.056 -0.629 -1.866", "Lu -2.106 2.231 0", "Lu 2.06 2.242 0", "Si -0.014 -0.004 -3.743", "Si -0.014 -0.003 3.743", "Si 4.132 0.005 0", "Si -2.071 -3.52 -1.877", "Si -2.071 -3.52 1.877", "Si 2.061 -3.504 1.873", "Si 2.061 -3.505 -1.873", "Lu -0.007 -2.874 -3.745", "Lu -0.007 -2.873 3.745", "Si -4.136 1.564 -1.878", "Si -4.136 1.564 1.878"], "the atom and its nearest at the top, from its first site": ["Si -1.724 -1.448 0", "Lu -2.12 -0.557 2.288", "Lu -2.12 -0.557 -2.288", "Lu 0.172 -3.124 0", "Si -2.038 -3.454 1.895", "Si -2.038 -3.454 -1.895", "Lu -4.139 -2.862 0", "Lu -2.087 2.012 0", "Si -2.053 -5.082 0", "Si 0.001 1.535 -1.895", "Si 0.001 1.535 1.896", "Lu 2.021 -0.635 1.9", "Lu 2.021 -0.635 -1.9", "Si -4.157 1.539 -1.92", "Si -4.157 1.539 1.919", "Lu 0.016 -2.873 -3.782", "Lu 0.016 -2.873 3.782", "Si 0.049 0.045 -3.842", "Si 0.049 0.045 3.842", "Lu -4.128 -2.866 -3.76", "Lu -4.128 -2.866 3.76"]}, "run_times": ["r²SCAN relaxation of the perfect crystal (4 atoms): 30 s on 8 vCPUs (AMD EPYC).", "r²SCAN relaxations and nudged elastic band in the DFT code, in which at least one calculation stopped for want of memory (127 atoms): 7,914 s on 16 vCPUs (Intel Xeon 6975P-C).", "r²SCAN relaxations and nudged elastic band in the DFT code (127 atoms): 398 s on one H100.", "r²SCAN single points along a jump, with their models in local orbitals, in the DFT code (127 atoms): 8,402 s on 32 vCPUs (Intel Xeon).", "PBEsol stresses of the perfect crystal, for its volume, in the DFT code (4 atoms): 55 s on 8 vCPUs (AMD EPYC).", "PBEsol single points along a jump, with their models in local orbitals, in the DFT code (127 atoms): 5,545 s on 32 vCPUs (AMD EPYC).", "RPBE stresses of the perfect crystal, for its volume, in the DFT code (4 atoms): 52 s on 8 vCPUs (AMD EPYC).", "RPBE single points along a jump, with their models in local orbitals, in the DFT code (127 atoms): 8,006 s on 32 vCPUs (Intel Xeon).", "LAK stresses of the perfect crystal, for its volume, in the DFT code (4 atoms): 60 s on 8 vCPUs (AMD EPYC).", "LAK single points along a jump, with their models in local orbitals, in the DFT code (127 atoms): 6,524 s on 32 vCPUs (AMD EPYC).", "r²SCAN residual resistivity in the DFT code (127 atoms): 473 s on 16 vCPUs (AMD EPYC)."]}